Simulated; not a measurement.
{"material": "amorphous Ti₄₈Al₂₉Nb₂₃ oxide", "family": "optical oxide films and glasses", "design": {"base": "Ti", "second": "Al", "second_percent": 29, "third": "Nb", "third_percent": 23, "fourth": null, "fourth_percent": 0}, "nominal_atomic_percent": {"Al": 9.76, "Nb": 7.74, "O": 66.33, "Ti": 16.16}, "method": "The learned potential PET-MAD-S 1.6 cooled 6 melts of about 102 atoms (starting temperature 2900 to 3400 K) at 64 to 74 K/ps, with its pressure corrected to DFT's, to 45% of their starting temperature, and then to 300 K in a few ps. r²SCAN+rVV10 then relaxed each glass's atoms and volume at 0 K. Springs kept the hot anions from pairing. So fast a quench leaves more disorder than a real glass has, and the composition may really crystallise or unmix. VASP then calculated the cells in r²SCAN+rVV10 at one k-point, without spin. A cell counts as relaxed if no force is over 0.15 eV/Å. A learned potential proposes how the ions follow a strain or a field, and directions in which it slides are pinned. That can leave one cell's modulus a fifth too high. The moduli are Voigt's averages, an upper bound. Neighbours are counted within 1.32 times the cation's usual distance to its three nearest anions, and their means are over the cations. The mean bond length averages each kind of bond's median. The formation energy is from the elements' crystals and molecules, whose runs had their own cutoff and k-meshes, with no correction. The electrons' responses are plain r²SCAN's. The spectrum is of independent electrons on a finer mesh, with the empty bands raised by HSE06's shift. Tauc's line is fitted where α is 30,000 to 200,000 per cm, and no gap is given where it ends well below the cells' lowest transitions. The index is at 633 nm, from ε∞ in a finite field, with that spectrum's dispersion.", "check_against_measurements": {"summary": "Against measurements on dense films and bulk glasses of oxides and oxynitrides, this method's mean error, and its root-mean-square error in a change, were: density 1% low and 5% (45 cases); Young's modulus 18% low and 21% (29 cases); index 1% high and 3% (34 cases); dielectric constant κ 3% low and 37% (76 cases); Tauc gap 13% low and 23% (31 cases, and 1 with no value). Over amorphous materials of all sorts, they were 1% high and 2% for 50 bond lengths, and 1% high and 13% for 53 coordination numbers. No formation energy or thermal conductivity was compared.", "properties": {"density": {"bar": "met", "least_change_taken_as_resolved": "12%"}, "Young's modulus": {"bar": "missed, with an error in a change of 21% (23% among films), against a bar of 11% and 64% for predicting no change", "least_change_taken_as_resolved": "26%"}, "refractive index": {"bar": "missed, with an error in a change of 4.1% among films, against a bar of 3.5% and 19% for predicting no change", "least_change_taken_as_resolved": "7%"}, "dielectric constant κ": {"bar": "missed, with an error in a change of 37% (45% among films), against a bar of 15% and 90% for predicting no change", "least_change_taken_as_resolved": "57%"}, "Tauc gap": {"bar": "missed, with an error in a change of 23%, against a bar of 9% and 39% for predicting no change", "least_change_taken_as_resolved": "26%"}, "mean bond length": {"bar": "missed, with an error in a change of 2.7% among films, against a bar of 2% and 22% for predicting no change", "least_change_taken_as_resolved": "4%"}, "mean coordination number": {"bar": "missed, with an error in a change of 13% (15% among films), against a bar of 10% and 69% for predicting no change", "least_change_taken_as_resolved": "17%"}}}, "density_g_per_cm3": {"mean": 4.058, "standard_error": 0.024, "cells": 6}, "youngs_modulus_gpa": {"mean": 123.498, "standard_error": 5.483, "cells": 6}, "refractive_index": {"mean": 2.189, "standard_error": 0.014, "cells": 4}, "static_dielectric_constant": {"mean": 20.113, "standard_error": 0.788, "cells": 4}, "tauc_gap_ev": {"mean": 4.13, "standard_error": 0.049, "cells": 4}, "mean_coordination": {"mean": 5.473, "standard_error": 0.039, "cells": 6}, "mean_bond_length_angstrom": {"mean": 1.926, "standard_error": 0.002, "cells": 6}, "formation_energy_ev_per_atom": {"mean": -3.148, "standard_error": 0.004, "cells": 6}, "reuss_lower_bound_on_youngs_modulus_gpa": 113.87, "neighbours": {"Al": {"O": {"number": 4.8, "median_distance_angstrom": 1.825}}, "Nb": {"O": {"number": 6.062, "median_distance_angstrom": 1.998}}, "O": {"Al": {"number": 0.706, "median_distance_angstrom": 1.825}, "Nb": {"number": 0.713, "median_distance_angstrom": 1.998}, "Ti": {"number": 1.358, "median_distance_angstrom": 1.941}}, "Ti": {"O": {"number": 5.596, "median_distance_angstrom": 1.941}}}, "spectrum": {"note": "Near and below the gap it includes the defect states that so fast a quench leaves.", "photon_energy_ev": [3.1, 3.6, 4.1, 4.6, 5.1, 5.6, 6.1, 6.6, 7.1], "epsilon_2": [0.0, 0.0, 0.02, 0.83, 2.864, 4.708, 5.479, 5.478, 5.239]}, "notes_on_the_results": {"remarks": ["HSE06's highest filled and lowest empty levels at Γ, which may be a defect's, lie 4.19, 4.05, 4.28, 4.06 eV apart in the cells. It puts the six levels on each side of the gap 1.17 eV further apart, on average, than r²SCAN does.", "Tauc's line is fitted to the cells' mean r²SCAN spectrum of independent electrons, raised by that much, where α is 30,000 to 200,000 cm⁻¹. α first reaches 10,000 cm⁻¹ at 4.30 eV and 100,000 cm⁻¹ at 4.70 eV.", "The cells' own indices are 2.158, 2.186, 2.187, 2.224, and those cells' mean density is 4.043 g/cm³."]}, "run_times": ["melt and quench on the learned potential PET-MAD-S 1.6 (with VASP's single points, to correct its pressure), 6 runs (101 to 104 atoms): 3,572 to 3,899 s each on 4 vCPUs (Intel Xeon).", "r²SCAN+rVV10 relaxation in VASP, 6 runs (101 to 104 atoms): 342 to 1,423 s each on 16 vCPUs (AMD EPYC, Intel Xeon).", "r²SCAN response to a field in VASP, 4 runs (101 to 104 atoms): 1,622 to 2,593 s each on 16 vCPUs (AMD EPYC, Intel Xeon).", "r²SCAN+rVV10 force constants in VASP, 4 runs (101 to 104 atoms): 751 to 1,447 s each on 16 vCPUs (AMD EPYC, Intel Xeon).", "r²SCAN+rVV10 elastic constants in VASP, 6 runs (101 to 104 atoms): 891 to 2,250 s each on 16 vCPUs (AMD EPYC, Intel Xeon).", "HSE06 levels in VASP, 4 runs (101 to 104 atoms): 195 to 304 s each on 16 vCPUs (AMD EPYC, Intel Xeon).", "r²SCAN optical spectrum in VASP, 4 runs (101 to 104 atoms): 723 to 847 s each on 16 vCPUs (AMD EPYC, Intel Xeon)."]}